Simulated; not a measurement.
{"material": "amorphous Hf₇₆Ti₂₄ oxide", "family": "optical oxide films and glasses", "design": {"base": "Hf", "second": "Ti", "second_percent": 24, "third": null, "third_percent": 0, "fourth": null, "fourth_percent": 0}, "nominal_atomic_percent": {"Hf": 25.33, "O": 66.67, "Ti": 8.0}, "method": "One cell of this glass, which learned potentials quenched from the melt and DFT then relaxed. One cell's values scatter about the glass's. Springs kept the hot anions from pairing. So fast a quench leaves more disorder than a real glass has, and the composition may really crystallise or unmix. VASP then calculated the cells in r²SCAN+rVV10 at one k-point, without spin. A learned potential proposes how the ions follow a strain or a field, and directions in which it slides are pinned. That can leave one cell's modulus a fifth too high. The moduli are Voigt's averages, an upper bound. Neighbours are counted within 1.32 times the cation's usual distance to its three nearest anions, and their means are over the cations. The mean bond length averages each kind of bond's median. The formation energy is from the elements' crystals and molecules, with no correction. The electrons' responses are plain r²SCAN's. The spectrum is of independent electrons on a finer mesh, with the empty bands raised by HSE06's shift. Tauc's line is fitted where α is 30,000 to 200,000 per cm, and no gap is given where it ends well below the cells' lowest transitions. The index is at 633 nm, from ε∞ in a finite field, with that spectrum's dispersion.", "check_against_measurements": {"summary": "Against measurements on dense films and bulk glasses of oxides and oxynitrides, this method's mean error, and its root-mean-square error in a change, were: density 1% low and 5% (45 cases); Young's modulus 18% low and 21% (29 cases); index 1% high and 3% (34 cases); dielectric constant κ 3% low and 37% (76 cases); Tauc gap 13% low and 23% (31 cases, and 1 with no value). Over amorphous materials of all sorts, they were 1% high and 2% for 50 bond lengths, and 1% high and 13% for 53 coordination numbers. No formation energy or thermal conductivity was compared.", "properties": {"density": {"bar": "met", "least_change_taken_as_resolved": "12%"}, "Young's modulus": {"bar": "missed, with an error in a change of 21% (23% among films), against a bar of 11% and 64% for predicting no change", "least_change_taken_as_resolved": "26%"}, "refractive index": {"bar": "missed, with an error in a change of 4.1% among films, against a bar of 3.5% and 19% for predicting no change", "least_change_taken_as_resolved": "7%"}, "dielectric constant κ": {"bar": "missed, with an error in a change of 37% (45% among films), against a bar of 15% and 90% for predicting no change", "least_change_taken_as_resolved": "57%"}, "Tauc gap": {"bar": "missed, with an error in a change of 23%, against a bar of 9% and 39% for predicting no change", "least_change_taken_as_resolved": "26%"}, "mean bond length": {"bar": "missed, with an error in a change of 2.7% among films, against a bar of 2% and 22% for predicting no change", "least_change_taken_as_resolved": "4%"}, "mean coordination number": {"bar": "missed, with an error in a change of 13% (15% among films), against a bar of 10% and 69% for predicting no change", "least_change_taken_as_resolved": "17%"}}}, "atoms_in_the_cell": {"Hf": 25, "O": 66, "Ti": 8}, "density_g_per_cm3": 8.26, "youngs_modulus_gpa": 135.963, "mean_coordination": 6.242, "mean_bond_length_angstrom": 2.075, "formation_energy_ev_per_atom": -3.641, "bulk_modulus_gpa": 119.535, "shear_modulus_gpa": 51.877, "failures": [], "structure_from_the_learned_potential": {"cubic_cell_side_angstrom": 10.598, "positions_angstrom": {"Hf": [[9.518, 4.226, 3.911], [4.143, 2.667, 1.054], [7.18, 6.422, 8.597], [6.355, 2.213, 9.018], [2.067, 5.211, 6.389], [5.833, 8.437, 2.696], [8.827, 7.015, 2.412], [4.529, 0.346, 4.191], [1.437, 2.698, 9.487], [8.781, 9.574, 4.778], [9.024, 3.923, 0.24], [1.705, 2.424, 4.143], [7.327, 9.524, 10.397], [1.409, 10.457, 6.324], [3.719, 0.392, 9.165], [7.316, 1.395, 2.47], [1.533, 5.715, 0.699], [2.578, 10.008, 1.711], [4.215, 2.657, 6.633], [7.369, 2.384, 5.823], [6.496, 4.717, 2.658], [10.238, 1.06, 1.886], [6.381, 9.767, 7.269], [1.247, 7.352, 3.697], [3.282, 8.058, 8.898]], "O": [[7.505, 8.392, 6.072], [0.432, 1.331, 8.059], [2.931, 1.088, 5.402], [9.139, 6.799, 8.052], [5.299, 7.365, 4.536], [7.514, 0.346, 5.889], [6.665, 5.872, 6.765], [10.335, 6.001, 3.521], [9.55, 9.759, 9.319], [6.071, 2.824, 1.793], [7.361, 0.339, 8.794], [5.169, 1.002, 7.665], [1.412, 0.679, 2.929], [5.423, 1.961, 5.066], [5.186, 1.213, 10.348], [10.527, 6.882, 0.939], [10.13, 8.483, 3.639], [2.054, 8.892, 5.103], [8.194, 2.533, 9.642], [3.093, 3.733, 5.258], [3.068, 3.123, 2.803], [7.637, 3.014, 3.866], [0.329, 4.336, 10.407], [5.267, 3.718, 9.911], [8.614, 8.239, 0.681], [8.784, 2.521, 1.648], [0.921, 7.918, 9.088], [0.366, 1.477, 5.505], [6.152, 3.242, 7.228], [2.958, 2.051, 8.17], [4.839, 9.294, 8.608], [8.958, 3.746, 5.838], [2.578, 1.406, 0.1], [2.057, 5.553, 2.548], [2.007, 8.118, 2.091], [0.174, 2.901, 2.912], [8.606, 4.94, 1.985], [2.409, 9.833, 7.883], [3.963, 9.146, 3.281], [5.135, 6.524, 9.099], [0.933, 3.914, 7.734], [4.792, 9.556, 5.839], [7.15, 8.407, 8.69], [3.618, 4.548, 7.659], [5.768, 9.076, 0.855], [3.078, 9.426, 10.442], [10.219, 9.376, 6.373], [7.903, 5.732, 4.17], [7.793, 5.186, 9.973], [4.578, 4.856, 1.827], [0.681, 6.675, 6.364], [0.477, 9.928, 0.962], [3.307, 7.225, 7.022], [8.822, 1.953, 7.354], [4.026, 0.877, 2.282], [10.44, 1.774, 10.436], [8.186, 0.284, 1.001], [2.853, 6.319, 4.705], [6.667, 6.663, 2.031], [6.316, 10.436, 3.362], [7.684, 8.322, 3.572], [2.799, 3.973, 10.517], [9.029, 0.548, 3.492], [2.879, 6.425, 10.04], [0.689, 4.023, 5.171], [5.325, 4.798, 4.238]], "Ti": [[10.394, 2.821, 6.688], [3.737, 8.046, 5.433], [3.643, 4.821, 3.442], [6.887, 6.784, 5.283], [4.128, 5.033, 9.374], [10.396, 8.597, 10.554], [9.352, 1.02, 8.98], [10.447, 7.774, 7.525]]}}, "structure_relaxed_by_dft": {"cubic_cell_side_angstrom": 10.586, "positions_angstrom": {"Hf": [[9.502, 4.197, 3.868], [4.137, 2.637, 1.062], [7.17, 6.413, 8.573], [6.34, 2.218, 9.013], [2.098, 5.219, 6.39], [5.829, 8.435, 2.695], [8.818, 7.018, 2.382], [4.508, 0.356, 4.187], [1.439, 2.713, 9.484], [8.758, 9.568, 4.76], [9.03, 3.897, 0.253], [1.707, 2.426, 4.143], [7.311, 9.538, 10.366], [1.403, 10.464, 6.344], [3.705, 0.391, 9.158], [7.303, 1.385, 2.47], [1.543, 5.704, 0.737], [2.567, 9.947, 1.73], [4.206, 2.654, 6.636], [7.356, 2.396, 5.821], [6.49, 4.713, 2.655], [10.242, 1.051, 1.89], [6.383, 9.761, 7.251], [1.22, 7.298, 3.749], [3.316, 8.046, 8.892]], "O": [[7.487, 8.392, 6.03], [0.429, 1.362, 8.058], [2.926, 1.088, 5.41], [9.1, 6.737, 7.908], [5.305, 7.365, 4.517], [7.528, 0.364, 5.896], [6.575, 5.891, 6.76], [10.302, 5.975, 3.476], [9.522, 9.808, 9.34], [6.062, 2.818, 1.787], [7.341, 0.349, 8.763], [5.15, 1.002, 7.662], [1.427, 0.663, 2.938], [5.414, 1.957, 5.073], [5.188, 1.2, 10.342], [10.534, 6.9, 0.93], [10.12, 8.461, 3.654], [2.051, 8.894, 5.122], [8.158, 2.475, 9.718], [3.079, 3.736, 5.28], [3.148, 3.072, 2.856], [7.609, 3.012, 3.858], [0.332, 4.36, 10.393], [5.246, 3.706, 9.919], [8.596, 8.21, 0.622], [8.787, 2.522, 1.698], [0.857, 7.907, 9.009], [0.365, 1.489, 5.511], [6.141, 3.246, 7.232], [2.947, 2.053, 8.162], [4.864, 9.288, 8.618], [8.94, 3.758, 5.805], [2.573, 1.413, 0.088], [2.025, 5.47, 2.598], [2.02, 8.049, 2.136], [0.221, 2.9, 2.872], [8.579, 4.942, 1.954], [2.427, 9.822, 7.88], [3.952, 9.133, 3.298], [5.127, 6.527, 9.116], [0.951, 3.943, 7.715], [4.792, 9.543, 5.838], [7.176, 8.393, 8.667], [3.627, 4.552, 7.677], [5.768, 9.085, 0.86], [3.058, 9.397, 10.432], [10.209, 9.371, 6.367], [7.896, 5.727, 4.153], [7.807, 5.136, 9.903], [4.566, 4.874, 1.83], [0.688, 6.674, 6.221], [0.49, 9.892, 0.965], [3.281, 7.206, 7.015], [8.793, 2.024, 7.38], [4.031, 0.836, 2.254], [10.433, 1.807, 10.448], [8.19, 0.276, 1.014], [2.889, 6.317, 4.702], [6.656, 6.657, 2.025], [6.313, 10.425, 3.401], [7.691, 8.342, 3.514], [2.797, 3.975, 10.549], [9.03, 0.557, 3.493], [2.844, 6.423, 10.019], [0.68, 4.022, 5.151], [5.331, 4.783, 4.252]], "Ti": [[10.384, 2.857, 6.669], [3.727, 8.044, 5.419], [3.656, 4.813, 3.447], [6.873, 6.764, 5.269], [4.119, 5.032, 9.394], [10.378, 8.581, 10.512], [9.328, 1.049, 8.982], [10.429, 7.724, 7.428]]}}, "run_times": ["melt and quench on the learned potential PET-MAD-S 1.6, 6 runs (99 to 102 atoms): 7,984 to 8,652 s each on 4 vCPUs (AMD EPYC).", "r²SCAN+rVV10 relaxation in VASP, 6 runs (99 to 102 atoms): 374 to 1,021 s each on 16 vCPUs (AMD EPYC, Intel Xeon).", "r²SCAN response to a field in VASP, 4 runs (99 to 102 atoms): 956 to 2,204 s each on 16 vCPUs (AMD EPYC, Intel Xeon).", "r²SCAN+rVV10 force constants in VASP, 4 runs (99 to 102 atoms): 740 to 1,747 s each on 16 vCPUs (AMD EPYC, Intel Xeon).", "r²SCAN+rVV10 elastic constants in VASP, 6 runs (99 to 102 atoms): 1,173 to 2,458 s each on 16 vCPUs (AMD EPYC, Intel Xeon).", "HSE06 levels in VASP, 4 runs (99 to 102 atoms): 217 to 333 s each on 16 vCPUs (AMD EPYC, Intel Xeon).", "r²SCAN optical spectrum in VASP, 4 runs (99 to 102 atoms): 573 to 1,189 s each on 16 vCPUs (AMD EPYC, Intel Xeon)."]}